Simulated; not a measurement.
{"formula": "Li2ZrF6", "space_group": "P-31m", "property": "the electronic and static permittivities, Born charges and optical vibrations at Γ", "method": {"name": "the dielectric response, starting from the crystal as relaxed in r²SCAN+D4", "program": "our DFT code", "run_in": "r²SCAN+D4", "as_run": ["Our DFT code calculated the response to a field by perturbation theory in r²SCAN, and the vibrations at Γ from displacements in r²SCAN+D4, for the relaxed crystal."], "by_quantity": ["birefringence: r²SCAN, of the electrons alone, at long wavelengths; in size", "electronic permittivity: r²SCAN", "refractive index: r²SCAN, of the electrons alone, at long wavelengths"], "in_general": "Perturbation theory gives the electronic permittivity and, except in most magnets, the Born charges. Where it can't take the ground state's functional, another stands in. Harmonic vibrations give the ions' part. Against measurements, r²SCAN's electronic permittivity was typically 5% off (HSE06's 2%), at worst 31% high or 66% low, and the top frequency 3%. Across 120 crystals, r²SCAN's static permittivity was typically 4% off below 20, and 21% above. Our DFT code gives the electrons' response and force constants. A repeat uses VASP. Our own scripts take slopes where runs give only forces or Berry phases, impose symmetry and sum rules, find the modes, and apply Gonze and Lee's formulas."}, "notes": ["Our DFT code calculated the response to a field by perturbation theory in r²SCAN, and the vibrations at Γ from displacements in r²SCAN+D4, for the relaxed crystal."], "structure": {"cell": {"a": 4.938, "c": 4.633}, "sites": [["Li", "2c", "1/3", "2/3", 0], ["Zr", "1b", 0, 0, 0.5], ["F", "6k", 0.3311, 0, 0.2429]], "relaxed_in": "r²SCAN+D4", "starting_structure": "a measured one from the Crystallography Open Database"}, "values": {"electronic_permittivity": "2.27 (in r²SCAN)", "static_permittivity": 9.0, "refractive_index": "1.508 (in r²SCAN)", "birefringence": "0.009 (in r²SCAN)", "lowest_optical_vibration_at_Γ_in_cm⁻¹": 165, "highest_vibration_at_Γ_without_the_longitudinal_shift_in_cm⁻¹": 581, "highest_vibration_at_Γ_with_the_longitudinal_shift_in_cm⁻¹": 638}, "notes_on_the_results": {"notes": ["Electronic permittivity ε∞, with the ions held: 2.26 in the plane of a and b and 2.29 along c, with a mean of 2.27. Well below the gap and above the vibrations, the mean gives a refractive index of 1.508, and the birefringence is 0.009, with the higher index for a field along c.", "Born charges in e, as means over directions: Li +1.19, Zr +4.58, F −1.16 (principal values −1.94, −0.79 and −0.75).", "Static permittivity, with the ions free and the cell held: 8.25 in the plane of a and b and 10.4 along c, with a mean of 8.97. Of the 6.69 that the ions add to the mean, 1.77 comes from the vibration at 327 cm⁻¹ (kinetic energy 91% Li), 1.47 from that at 165 cm⁻¹ (69% F and 29% Zr) and 1.44 from that at 175 cm⁻¹ (76% F and 24% Zr). The polar vibrations' mean frequency, weighted by what each adds and taken over inverse squares, is 225 cm⁻¹.", "Optical vibrations at Γ, without the longitudinal shift, in cm⁻¹: 165*, 170 (×2), 175* (×2), 211, 241* (×2), 251 (×2), 274, 293, 300, 327* (×2), 349*, 397 (×2), 453* (×2), 484 (×2), 496*, 581. Those marked * are infrared-active. The lowest one's kinetic energy is 69% F and 29% Zr, and the highest one's 100% F. With the field that a long polar wave brings, the highest frequency in any direction is 638 cm⁻¹, and that vibration's kinetic energy is 58% F, 23% Zr and 18% Li."]}, "run_times": {"this_calculation": ["Our DFT code, r²SCAN+D4 finite-difference Γ-point phonons with their ground state (9 atoms, 5×5×5 k-mesh): 27 s on 16 vCPUs (Intel Xeon).", "Our DFT code, r²SCAN DFPT permittivity and Born charges with their ground state (9 atoms, 5×5×5 k-mesh, 5×5×5 k-mesh for the density and further k-points of its own for the field's response): 5 s on 4 vCPUs (AMD EPYC).", "Together these used 7.5 vCPU-minutes."]}}